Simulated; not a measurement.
{"material": "amorphous Zn₀.₉Y₀.₁O₀.₆₄N₀.₂₇ on GaN", "family": "amorphous insulators on GaN and silicon carbide", "design": {"channel": "GaN", "host": "Zn", "guest": "Y", "share": 0.1, "nitrogen": 0.3}, "what": "one cell of amorphous Zn₀.₉Y₀.₁O₀.₆₄N₀.₂₇", "formula": "Y7Zn63N19O45", "method": "Quenched from the melt with the learned potential PET-MAD, which also gave the vibrations, and relaxed with its cell in r²SCAN (our DFT code). The gap with vibrations is from one snapshot, so its difference from the gap at rest is noisy. A gap is at Γ. It passes over one filled level for every 20 anions, and up to as many empty ones that are spread over fewer than ten atoms. The optical permittivity is from r²SCAN in VASP.", "check_against_measurements": {"summary": "Barriers for holes were compared with 18 photoemission values from three groups, mostly of simple oxides on GaN. A change of insulator within one group's values was 0.63 eV off, against 1.03 eV for predicting no change, but among the metal oxides alone it was hardly better than predicting no change. Barriers for electrons failed the same check (1.6 eV off, no better than no change), and oxynitrides, the interface's own dipole and the other properties are unchecked.", "properties": {"barrier for holes": {"bar": "missed, with an error in a change of 0.63 eV, where 0.5 was allowed and predicting no change gives 1.03", "least_change_taken_as_resolved": "0.65 eV"}}, "failed": {"barrier for electrons": "an error in a change of 1.63 eV, against a bar of 0.50 and 1.60 for predicting no change"}}, "known_limit": "Against 12 measured cases on GaN and SiC, ten of this method's conduction edges were within about 0.8 eV, as often high as low. MgO's was about 3 eV too low, and that of an oxide of Al and Ti 1.5 eV too high. So a change in the barrier for electrons between insulators was no better than predicting none.", "caveats": ["By our own rule, a cell is partly crystallised if its cations' strongest Bragg peak is over half a perfect crystal's. Glassy ones have 0.15 to 0.4 of it, and some lie between.", "The hybrid's gaps of these glasses can miss those of real films by about 2 eV either way. Silica's is 9.9 eV against a measured 8.9 (Afanas'ev and Stesmans, 2000), and MgO's barriers on GaN are 2.3 eV for holes and 0.1 for electrons, against a measured 1.2 and 2.8 (Supardan and colleagues, 2019)."], "quench_ps": 14.7, "partly_crystallised": false, "density_g_cm3": 5.124, "optical_permittivity_zz": 4.862, "gap_ev": {"r2scan": 1.098, "hse06": 2.053, "dielectric_dependent_pbe0": 2.414, "dielectric_dependent_pbe0_with_vibrations": 2.263}, "cations": {"Y": {"anions_around": 6.0, "median_bond_angstrom": 2.34}, "Zn": {"anions_around": 3.46, "median_bond_angstrom": 1.965}}, "largest_force_left_ev_angstrom": 0.019, "structure_from_learned_potential": {"lattice_angstrom": [[12.308, 0.0, 0.0], [0.0, 12.308, 0.0], [0.0, 0.0, 12.308]], "sites_fractional": [["O", 0.769, 0.2569, 0.1344], ["O", 0.4184, 0.0922, 0.8426], ["O", 0.28, 0.1055, 0.5814], ["Zn", 0.8715, 0.9962, 0.2799], ["O", 0.9611, 0.4601, 0.1371], ["Zn", 0.4796, 0.2936, 0.7228], ["Zn", 0.9528, 0.8022, 0.2015], ["Zn", 0.8566, 0.5549, 0.2259], ["Zn", 0.6092, 0.2538, 0.3782], ["Zn", 0.9223, 0.4557, 0.6333], ["O", 0.5918, 0.6396, 0.6571], ["Zn", 0.2914, 0.9526, 0.5535], ["Zn", 0.2218, 0.3786, 0.6409], ["O", 0.0897, 0.7408, 0.128], ["Zn", 0.7877, 0.7449, 0.3858], ["Zn", 0.1445, 0.0854, 0.4756], ["O", 0.6456, 0.78, 0.3313], ["Y", 0.3205, 0.959, 0.301], ["N", 0.9836, 0.9522, 0.1792], ["Zn", 0.1384, 0.5902, 0.7455], ["Y", 0.9152, 0.3069, 0.2335], ["O", 0.751, 0.7164, 0.8055], ["O", 0.7447, 0.5266, 0.1101], ["O", 0.0415, 0.8263, 0.5586], ["O", 0.0974, 0.3125, 0.2741], ["Zn", 0.0318, 0.6585, 0.3469], ["N", 0.5796, 0.2954, 0.8507], ["O", 0.1917, 0.9343, 0.426], ["Zn", 0.3022, 0.3728, 0.8721], ["O", 0.152, 0.3705, 0.9214], ["O", 0.3463, 0.7196, 0.0468], ["O", 0.9344, 0.1466, 0.305], ["Zn", 0.1767, 0.786, 0.482], ["Zn", 0.7884, 0.7366, 0.9689], ["Zn", 0.3363, 0.3922, 0.1047], ["O", 0.0356, 0.8841, 0.9649], ["Zn", 0.6812, 0.1926, 0.6062], ["N", 0.8877, 0.9475, 0.6949], ["Zn", 0.8973, 0.9062, 0.5318], ["Zn", 0.8835, 0.6382, 0.8003], ["Zn", 0.2956, 0.8237, 0.7245], ["Zn", 0.0945, 0.243, 0.9728], ["Zn", 0.9564, 0.7001, 0.5822], ["N", 0.898, 0.6905, 0.2884], ["O", 0.1785, 0.1148, 0.9237], ["Y", 0.0893, 0.1169, 0.2228], ["Zn", 0.864, 0.141, 0.4476], ["N", 0.0045, 0.129, 0.5376], ["O", 0.2597, 0.385, 0.4819], ["O", 0.5064, 0.6183, 0.1817], ["N", 0.3868, 0.4481, 0.9735], ["N", 0.4414, 0.5723, 0.4187], ["Zn", 0.9271, 0.9895, 0.0395], ["O", 0.5724, 0.5774, 0.9407], ["Zn", 0.734, 0.2943, 0.8298], ["N", 0.6712, 0.7938, 0.0405], ["Y", 0.6141, 0.9759, 0.3717], ["Zn", 0.6416, 0.8583, 0.177], ["Zn", 0.2416, 0.2934, 0.3537], ["Zn", 0.86, 0.2259, 0.0026], ["Zn", 0.6012, 0.6518, 0.8122], ["O", 0.8623, 0.0822, 0.9429], ["Zn", 0.9109, 0.1018, 0.6592], ["O", 0.7875, 0.1813, 0.725], ["N", 0.1922, 0.9376, 0.7435], ["O", 0.4612, 0.2702, 0.4338], ["Zn", 0.7393, 0.6223, 0.5836], ["O", 0.608, 0.0663, 0.0262], ["O", 0.0031, 0.2081, 0.088], ["Zn", 0.8673, 0.4826, 0.0064], ["Zn", 0.1632, 0.5149, 0.9744], ["Zn", 0.1483, 0.5068, 0.5013], ["N", 0.8146, 0.7465, 0.5396], ["N", 0.3366, 0.7955, 0.5669], ["Zn", 0.6873, 0.1225, 0.1547], ["Zn", 0.788, 0.0352, 0.8159], ["O", 0.848, 0.3573, 0.9149], ["Zn", 0.0441, 0.9143, 0.6946], ["N", 0.1527, 0.6426, 0.8884], ["Zn", 0.7754, 0.3855, 0.4628], ["O", 0.7274, 0.9848, 0.2228], ["Zn", 0.6956, 0.3947, 0.1798], ["Zn", 0.1094, 0.4379, 0.19], ["Zn", 0.4234, 0.1437, 0.5131], ["Zn", 0.0471, 0.721, 0.9726], ["Zn", 0.5435, 0.6701, 0.3503], ["N", 0.6507, 0.9571, 0.8055], ["O", 0.8114, 0.4268, 0.3175], ["O", 0.5696, 0.3673, 0.2579], ["N", 0.7706, 0.4696, 0.5983], ["Zn", 0.4641, 0.4819, 0.2808], ["O", 0.3467, 0.3667, 0.2521], ["O", 0.9065, 0.6371, 0.9551], ["N", 0.4141, 0.1819, 0.0836], ["O", 0.2235, 0.1343, 0.3431], ["Y", 0.2734, 0.1154, 0.7606], ["Zn", 0.5137, 0.1825, 0.9524], ["O", 0.3109, 0.2954, 0.7399], ["Zn", 0.5444, 0.0539, 0.7604], ["Zn", 0.4737, 0.8607, 0.5408], ["Zn", 0.1317, 0.9638, 0.8832], ["Zn", 0.4313, 0.5868, 0.0325], ["Zn", 0.1239, 0.8943, 0.1088], ["O", 0.2485, 0.543, 0.6513], ["Zn", 0.0359, 0.2714, 0.5531], ["O", 0.3035, 0.7685, 0.2704], ["Zn", 0.3096, 0.6481, 0.3752], ["N", 0.0629, 0.4081, 0.5955], ["O", 0.8135, 0.9812, 0.4276], ["N", 0.1578, 0.6372, 0.4197], ["Zn", 0.6368, 0.6395, 0.081], ["O", 0.9843, 0.5989, 0.6958], ["O", 0.2234, 0.0064, 0.1448], ["O", 0.4766, 0.4352, 0.6352], ["N", 0.491, 0.9148, 0.2181], ["O", 0.5719, 0.135, 0.2754], ["Zn", 0.4167, 0.4118, 0.4814], ["Y", 0.4084, 0.6217, 0.6251], ["Y", 0.7196, 0.8499, 0.6774], ["O", 0.4339, 0.9972, 0.4408], ["Zn", 0.5341, 0.4229, 0.9201], ["Zn", 0.4859, 0.0434, 0.131], ["O", 0.6138, 0.9032, 0.5454], ["Zn", 0.2894, 0.1106, 0.0368], ["Zn", 0.2968, 0.6964, 0.9012], ["Zn", 0.2295, 0.6792, 0.1581], ["N", 0.7363, 0.2329, 0.4681], ["O", 0.5307, 0.1608, 0.6414], ["O", 0.393, 0.7151, 0.7831], ["O", 0.2136, 0.5239, 0.1254], ["Zn", 0.6236, 0.4576, 0.6364], ["Zn", 0.433, 0.7806, 0.1655], ["Zn", 0.6375, 0.925, 0.9564], ["Zn", 0.4588, 0.2458, 0.2252]]}, "structure_after_r2scan": {"lattice_angstrom": [[12.113, 0.024, -0.124], [0.024, 12.159, -0.021], [-0.124, -0.021, 12.604]], "sites_fractional": [["O", 0.7672, 0.2604, 0.1364], ["O", 0.4209, 0.093, 0.8431], ["O", 0.2836, 0.1024, 0.5827], ["Zn", 0.8766, 0.9971, 0.2817], ["O", 0.9622, 0.4647, 0.14], ["Zn", 0.4772, 0.2934, 0.7241], ["Zn", 0.9485, 0.8054, 0.1986], ["Zn", 0.8547, 0.5607, 0.2227], ["Zn", 0.617, 0.2555, 0.3772], ["Zn", 0.9217, 0.4543, 0.633], ["O", 0.5883, 0.6323, 0.6585], ["Zn", 0.3021, 0.9516, 0.5454], ["Zn", 0.227, 0.3797, 0.6373], ["O", 0.0821, 0.7429, 0.1235], ["Zn", 0.7883, 0.7464, 0.392], ["Zn", 0.147, 0.0827, 0.4726], ["O", 0.6432, 0.7796, 0.3322], ["Y", 0.3204, 0.9561, 0.3001], ["N", 0.9834, 0.957, 0.1766], ["Zn", 0.1375, 0.5861, 0.7514], ["Y", 0.9156, 0.3136, 0.2344], ["O", 0.7409, 0.7165, 0.8076], ["O", 0.7411, 0.5278, 0.1092], ["O", 0.0464, 0.8235, 0.5659], ["O", 0.0985, 0.3165, 0.2735], ["Zn", 0.0292, 0.6625, 0.3477], ["N", 0.5775, 0.2958, 0.8507], ["O", 0.1937, 0.9308, 0.4249], ["Zn", 0.2947, 0.3719, 0.8695], ["O", 0.142, 0.3762, 0.9134], ["O", 0.345, 0.7209, 0.0459], ["O", 0.9364, 0.1512, 0.3066], ["Zn", 0.1788, 0.7842, 0.487], ["Zn", 0.7817, 0.7359, 0.9672], ["Zn", 0.3574, 0.337, 0.0887], ["O", 0.032, 0.8873, 0.965], ["Zn", 0.6839, 0.1973, 0.6049], ["N", 0.891, 0.9499, 0.6955], ["Zn", 0.8981, 0.9042, 0.5345], ["Zn", 0.8734, 0.6335, 0.8014], ["Zn", 0.305, 0.8234, 0.7225], ["Zn", 0.0896, 0.2481, 0.9705], ["Zn", 0.9602, 0.6961, 0.5889], ["N", 0.8938, 0.6968, 0.2888], ["O", 0.1759, 0.1177, 0.9183], ["Y", 0.0909, 0.1222, 0.2219], ["Zn", 0.8672, 0.1415, 0.4459], ["N", 0.0081, 0.1256, 0.5374], ["O", 0.2604, 0.3858, 0.4808], ["O", 0.5015, 0.6149, 0.1815], ["N", 0.3834, 0.4362, 0.9769], ["N", 0.4413, 0.5683, 0.4147], ["Zn", 0.9253, 0.9948, 0.04], ["O", 0.5602, 0.5823, 0.9394], ["Zn", 0.7343, 0.2944, 0.8296], ["N", 0.6658, 0.7951, 0.0405], ["Y", 0.6188, 0.9721, 0.3719], ["Zn", 0.6427, 0.8581, 0.1761], ["Zn", 0.2424, 0.2958, 0.3531], ["Zn", 0.8565, 0.2307, 0.0075], ["Zn", 0.5774, 0.666, 0.8133], ["O", 0.8596, 0.0874, 0.9438], ["Zn", 0.9154, 0.105, 0.6579], ["O", 0.791, 0.185, 0.724], ["N", 0.1979, 0.934, 0.7513], ["O", 0.46, 0.2633, 0.4251], ["Zn", 0.733, 0.6261, 0.5856], ["O", 0.6055, 0.0683, 0.031], ["O", 0.0056, 0.2128, 0.0884], ["Zn", 0.868, 0.4847, 0.0099], ["Zn", 0.1724, 0.5171, 0.9788], ["Zn", 0.1435, 0.5067, 0.5004], ["N", 0.8172, 0.7469, 0.5431], ["N", 0.3424, 0.7946, 0.5699], ["Zn", 0.6893, 0.1233, 0.1582], ["Zn", 0.7943, 0.0381, 0.8143], ["O", 0.8466, 0.3599, 0.9176], ["Zn", 0.0492, 0.9134, 0.6971], ["N", 0.1592, 0.6447, 0.8885], ["Zn", 0.7778, 0.3927, 0.4604], ["O", 0.7293, 0.9838, 0.2246], ["Zn", 0.6895, 0.3994, 0.1814], ["Zn", 0.1183, 0.4401, 0.1883], ["Zn", 0.4261, 0.1418, 0.5136], ["Zn", 0.0482, 0.7206, 0.9691], ["Zn", 0.5425, 0.6664, 0.3477], ["N", 0.6536, 0.9589, 0.8089], ["O", 0.8116, 0.433, 0.3182], ["O", 0.5687, 0.3671, 0.2627], ["N", 0.769, 0.471, 0.5971], ["Zn", 0.4524, 0.4788, 0.2743], ["O", 0.3414, 0.3604, 0.2413], ["O", 0.9032, 0.6374, 0.9524], ["N", 0.411, 0.1832, 0.0847], ["O", 0.2262, 0.1326, 0.3432], ["Y", 0.2727, 0.1125, 0.7597], ["Zn", 0.5151, 0.1816, 0.9518], ["O", 0.3082, 0.2942, 0.7402], ["Zn", 0.5491, 0.0602, 0.7599], ["Zn", 0.4827, 0.8562, 0.5427], ["Zn", 0.1314, 0.9611, 0.8839], ["Zn", 0.4107, 0.5728, 0.0469], ["Zn", 0.1212, 0.8971, 0.1065], ["O", 0.2474, 0.5447, 0.6548], ["Zn", 0.0387, 0.2704, 0.5517], ["O", 0.3035, 0.7671, 0.2695], ["Zn", 0.3068, 0.6442, 0.3699], ["N", 0.0639, 0.409, 0.5943], ["O", 0.8187, 0.9786, 0.4249], ["N", 0.1569, 0.6372, 0.4208], ["Zn", 0.6264, 0.6386, 0.0755], ["O", 0.9798, 0.5958, 0.7039], ["O", 0.2249, 0.0084, 0.1436], ["O", 0.4735, 0.428, 0.6285], ["N", 0.4896, 0.9154, 0.2179], ["O", 0.5751, 0.1327, 0.278], ["Zn", 0.4212, 0.4086, 0.4751], ["Y", 0.4074, 0.616, 0.6188], ["Y", 0.7235, 0.8524, 0.6833], ["O", 0.4376, 0.9926, 0.4396], ["Zn", 0.5338, 0.4288, 0.916], ["Zn", 0.4853, 0.045, 0.1336], ["O", 0.6225, 0.9056, 0.5467], ["Zn", 0.285, 0.1072, 0.0327], ["Zn", 0.307, 0.6992, 0.8979], ["Zn", 0.2253, 0.6855, 0.1565], ["N", 0.7408, 0.2367, 0.4711], ["O", 0.5323, 0.1627, 0.6402], ["O", 0.4085, 0.7126, 0.7838], ["O", 0.2174, 0.5311, 0.1259], ["Zn", 0.6228, 0.4554, 0.6387], ["Zn", 0.4329, 0.7803, 0.1626], ["Zn", 0.6366, 0.9281, 0.9563], ["Zn", 0.4535, 0.2383, 0.2492]]}, "run_times": ["r²SCAN and HSE06 on the channel's crystal in our DFT code (4 atoms): 11 s on 16 vCPUs (Intel Xeon).", "melt, quench and vibrations of the glass with PET-MAD, 6 runs (134 atoms): 2,686 to 6,058 s each on 4 vCPUs (AMD EPYC).", "r²SCAN relaxation of the glass in our DFT code, 6 runs (134 atoms): 223 to 582 s each on 16 vCPUs (Intel Xeon).", "levels of the glass in our DFT code, once with HSE06 and twice with dielectric-dependent PBE0, 6 runs (134 atoms): 601 to 1,921 s each on 16 vCPUs (AMD EPYC, Intel Xeon).", "melt and quench of the insulator on the channel with PET-MAD, 10 runs (327 atoms): 1,466 to 2,146 s each on 16 vCPUs (AMD EPYC).", "r²SCAN relaxation of the stack in our DFT code, 10 runs (417 atoms): 477 to 1,390 s each on 16 vCPUs (AMD EPYC, Intel Xeon)."]}